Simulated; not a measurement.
{"formula": "Sm5Tl3", "space_group": "I4/mcm", "property": "relaxed structure and formation energy", "method": {"name": "r²SCAN", "program": "our DFT code", "known_error": "On compounds of trivalent lanthanides with 4f in the core in our tests, it missed measured volumes by 1.5% and five formation enthalpies by 0.1 eV per atom on average. Its competing phases and elements may have used one too. Put on one zero, their energies agreed within 0.13 meV per atom in nine of ten, but about one magnetic run in fifty ended in another state."}, "notes": ["A learned potential took the relaxation's first steps, and DFT finished it. No distortion of lower symmetry was looked for, except any that an order of spins or orbitals brings, so the crystal may be unstable against one.", "The values with spin–orbit coupling rest on a further run, with no atom moved and the spins started along c. All the others leave it out. In our tests on six compounds, our DFT code and VASP differed by 0.01 eV per atom on average in the coupling's effect on the formation energy. The coupling's change in the states at the Fermi level is from a coarse mesh of k-points, which in our tests left it up to 0.06 per eV per atom off.", "The hull is built from a list of measured and predicted phases of these elements, in the same method. Most of those were relaxed by a learned potential and then loosely by DFT, which in a few left the potential's cell as it was.", "The states at the Fermi level are averaged over about 0.1 eV.", "A label such as Sm1 counts that element's sites, in the structure's order.", "Sm is calculated as trivalent, with its 4f electrons held in the core, so their moment and levels are left out. Its PAW file is pslibrary's, regenerated with an added f projector that was set by agreement with VASP.", "Its values with spin–orbit coupling are our DFT code's without it, plus the changes that VASP finds in r²SCAN, since our DFT code can't add it with our PAW files that hold 4f electrons in the core."], "caution": "Some of these results are doubtful; see the notes after them.", "values": {"formation_energy_eV_per_atom": -0.455, "energy_above_hull_meV_per_atom": 1, "band_gap_eV": 0.0, "states_at_fermi_level_per_eV_per_atom": 0.55, "unenhanced_sommerfeld_coefficient_mJ_per_K2_per_mol_of_atoms": 1.29, "density_g_per_cm3": 9.48, "volume_Å3_per_atom": 29.89, "magnetic_order_without_4f_moments": "ferromagnetic", "kind_of_order_is_decided_in_this_method": false, "net_moment_without_4f_moments_μB_per_formula_unit": 1.09, "formation_energy_with_spin_orbit_eV_per_atom": -0.489, "band_gap_with_spin_orbit_eV": 0.0, "states_at_fermi_level_with_spin_orbit_per_eV_per_atom": 0.61, "dimensions_of_bonding": 3, "is_polar": false, "nearest_neighbours_Å": {"Sm–Sm": 3.12, "Tl–Tl": 3.12, "Sm–Tl": 3.21}, "neighbours": {"Sm1": "10 Sm (2 at 3.12 and 8 at 3.98 Å) and 4 Tl at 3.21 Å", "Sm2": "6 Tl at 3.24 to 3.59 Å and 9 Sm at 3.47 to 4.08 Å", "Tl1": "2 Tl at 3.12 Å and 8 Sm at 3.28 Å", "Tl2": "10 Sm at 3.21 to 3.59 Å"}, "lowest_mixture_of_other_formulas": [{"formula": "Sm3Tl2", "space_group": "I4/mcm", "share_of_atoms": 0.938, "formation_energy_eV_per_atom": -0.486, "structure_is_by_analogy": true}, {"formula": "Sm", "share_of_atoms": 0.062}], "energy_above_that_mixture_meV_per_atom": 1}, "structure": {"cell": {"a": 12.39, "c": 6.23}, "sites": [["Sm", "4b", 0, 0.5, 0.25], ["Sm", "16k", 0.0851, 0.217, 0], ["Tl", "4a", 0, 0, 0.25], ["Tl", "8h", 0.1599, 0.6599, 0]], "relaxed_in": "r²SCAN", "before_relaxation": {"source": "a calculated one from the Materials Project", "space_group": "I4/mcm", "cell": {"a": 12.459, "c": 6.298}, "sites": [["Sm", "4b", 0, 0.5, 0.25], ["Sm", "16k", 0.0846, 0.2182, 0], ["Tl", "4a", 0, 0, 0.25], ["Tl", "8h", 0.1607, 0.6607, 0]]}}, "notes_on_the_results": {"notes": ["Its only moments lie outside the 4f shells of Sm. The real crystal's order would be set by the 4f moments, which are left out.", "The formation energy is relative to rhombohedral Sm (with weak antiferromagnetic 5d moments in r²SCAN; another order or stacking of that metal may lie slightly lower) and hcp Tl.", "Learned potentials relaxed some other structures of this formula and put them higher, and DFT didn't calculate them, so one may still be lower. The nearest are in space groups P4/ncc and P6_3/mcm, and are estimated to lie about 10 and 20 meV per atom higher.", "The relaxed crystal is itself among the listed phases, one from the Materials Project, and the Materials Project or the COD lists a sample in its space group.", "Formation energies here have false steps from one lanthanide to the next. The energy above the hull mostly cancels these steps. These calculations overstate the lanthanides' contraction. In our r²SCAN tests against measured cells, insulators' volumes were typically 2% too large with Pr or Nd and 1 to 2% too small with Dy to Tm, against 0.5% too large with Y, La or Lu.", "The magnetic order is undecided, since the lowest states are too close to rank with confidence. DFT often gives a metal weak moments, outside its 4f shells, that the real one lacks, so this one's may not be real.", "Its lanthanide's own metal may have a lower magnetic order or stacking than we have counted, which could raise the energy above the hull slightly."]}, "run_times": {"relaxation_and_ground_state": ["Our DFT code, r²SCAN single point, 3 runs (16 atoms): from 22 s (160 k-points, light settings) to 41 s (24 k-points, spin-polarised) on 4 vCPUs (AMD EPYC), summing to 90 s.", "Our DFT code, r²SCAN single point, 7 runs (spin-polarised): from 25 s (16 atoms, 160 k-points, light settings) to 5.5 min (32 atoms, 96 k-points, light settings) on 16 vCPUs (AMD EPYC), summing to 13 min.", "Our DFT code, r²SCAN relaxation, 2 runs (16 atoms, 81 k-points): 11 s (4 steps) and 30 s (spin-polarised, 3 steps) on 16 vCPUs (AMD EPYC).", "Our DFT code, r²SCAN single point, 2 runs (32 atoms, 80 k-points, spin-polarised, light settings): 2.5 to 5.7 min each on 16 vCPUs (AMD EPYC).", "Our DFT code, r²SCAN single point with band energies (16 atoms, 180 k-points, bands at 82 k-points, spin-polarised): 56 s on 16 vCPUs (AMD EPYC)."]}}